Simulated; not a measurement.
{"formula": "Sr2Mg5As3N2", "space_group": "I4/mmm", "property": "electric field gradients and quadrupole couplings", "method": {"name": "r²SCAN", "program": "dft", "known_error": "In our tests on 74 crystals, 83 quadrupole couplings of various elements lay typically 10% from the measured ones, and within 25% four times in five, though small ones can be far off."}, "caution": "Some of these results are doubtful; see the notes after them.", "values": {"sites": null}, "structure": {"cell": {"a": 4.291, "c": 24.436}, "sites": [["Sr", "4e", 0, 0, 0.1934], ["Mg", "2a", 0, 0, 0], ["Mg", "8g", 0, 0.5, 0.0876], ["As", "2b", 0, 0, 0.5], ["As", "4e", 0, 0, 0.331], ["N", "4e", 0, 0, 0.0844]], "relaxed_in": "r²SCAN", "starting_structure": "a calculated one from the Alexandria database"}, "ground_state": {"method": "r²SCAN", "program": "dft", "energy_above_hull_meV_per_atom": 103, "magnetic_order": "none"}, "notes_on_the_results": {"notes": ["The gradients are for atoms at rest. Vzz is the tensor's principal value of largest size, in 10²¹ V/m², and η its asymmetry. C_Q is the size of eQVzz/h, for ⁷⁵As, which has spin 3/2 and Q = +311 mb (Stone, IAEA, INDC(NDS)-0833, 2021). A site's number counts its element's sites in the structure's order. None is given as a value, since a gradient at As didn't settle.", "The gradient at As1 didn't settle, since its Vzz of about +0.13 changes by 0.07 on a coarser mesh of k-points.", "At As2, Vzz = +3.61 along c and η = 0, so ⁷⁵As has C_Q = 27.1 MHz and its NQR line at 13.6 MHz.", "By Löwdin's projections, As2's p orbital along the axis of Vzz holds 1.47 electrons, and the two across it 1.42 each on average. These counts move charge from anions to cations, so they compare only between sites with like neighbours, and to about 0.03 electron. In our tests an imbalance of under 0.2 electron followed the gradient poorly.", "Vzz at other sites: Sr −0.42, Mg1 −5.65, Mg2 −3.99, N −0.69.", "At another element's site that isn't called unsure, a coarser mesh of k-points may change the gradient by up to a quarter, or by 0.04 × 10²¹ V/m² where it is small."]}, "run_times": {"this_property": ["r²SCAN single point with electric field gradients (12 atoms, 1,125 k-points): 10 s on 16 vCPUs (AMD EPYC).", "r²SCAN single point with electric field gradients (12 atoms, 400 k-points): 19 s on 4 vCPUs (AMD EPYC).", "r²SCAN single point (12 atoms, 400 k-points): 22 s on 4 vCPUs (AMD EPYC).", "Together these used 5.4 vCPU-minutes."]}}